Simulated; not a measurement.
{"formula": "Sb2O3", "space_group": "Pccn", "property": "point defect", "of": {"defect": "Mg on Sb's site"}, "method": {"name": "r²SCAN supercell at one k-point, searched from several starting structures in PBEsol, corrected for its size, and set against HSE06's band edges", "program": "VASP 6.6.1, with our DFT code for the band edges and the permittivity, and pydefect 0.10.1 for the correction", "known_error": "Twenty-four acceptors' levels were 0.26 eV from measured ones on average, and mostly too deep, and localised holes were up to 0.8 eV too deep; formation energies were 0.5 eV off for Schottky and Frenkel pairs, nearly all in halides, and a like calculation of neutral oxygen vacancies was 0.8 eV off."}, "notes": ["The remaining notes are on the crystal's structure and ground state.", "The gap in r²SCAN is typically 20 to 30% too narrow, by our tests."], "caution": "Some of these results are doubtful; see the notes after them.", "structure": {"cell": {"a": 5.029, "b": 12.519, "c": 5.438}, "sites": [["Sb", "8e", 0.0465, 0.1274, 0.1786], ["O", "4c", 0.25, 0.25, 0.0247], ["O", "8e", 0.152, 0.0592, 0.8567]], "relaxed_in": "r²SCAN", "starting_structure": "a measured one from the Crystallography Open Database"}, "values": {"host_band_gap_eV": 3.19, "stable_charges": [0, -1], "further_charges_may_be_stable": true, "transition_levels": [{"charges": "0/-1", "above_valence_band_eV": 0.38, "below_conduction_band_eV": 2.81, "kind": "hole localised at the defect"}], "formation_energy_with_fermi_level_at_valence_band_top_eV": {"0": 2.43, "-1": 2.82}, "formation_energy_with_fermi_level_in_mid_gap_eV": 1.22, "growth_for_these_energies": {"favours_the_defect": "most", "chemical_potentials_from_elements_at_0_K_eV": {"Mg": -4.25, "Sb": -0.35}, "in_equilibrium_with": ["solid MgSb₂O₄ from the Materials Project", "solid MgSb₂O₆ from the Materials Project"]}, "unpaired_electrons": {"0": 1, "-1": 0}}, "ground_state": {"method": "r²SCAN", "program": "our DFT code", "energy_above_hull_meV_per_atom": 0, "magnetic_order": "none"}, "notes_on_the_results": {"notes": ["Charges from +1 to −1 were calculated, in a supercell of 80 atoms whose images lie 10.9 Å apart. There, at one mean-value k-point, away from Γ, VASP relaxed nine defect structures with PBEsol, and then, with r²SCAN, the best at each charge that the defect held. A relaxation stops, often at its first step in the second functional, once it is predicted to gain under 4 meV more in the first or 8 meV in the second, and that gain is counted. One that runs out of steps may have up to 50 meV left. The size correction (after Kumagai and Oba) uses a static permittivity taken as 13 to over 200 by axis. In our DFT code's perturbation theory with r²SCAN a polar vibration is too near zero in frequency to fix the permittivity, and that vibration is taken as real and very soft.", "Aligned by the mean electrostatic potential, HSE06's valence-band top lies 0.38 eV below r²SCAN's, and its conduction-band bottom 0.20 eV above r²SCAN's, whose gap is 2.61 eV with the supercell's settings. These values leave out spin–orbit coupling, which hardly changes the ground state's gap. Unless it is said below, a deep level stays put while those edges move, so its depth changes by that edge's shift.", "At the level (0/−1) the hole is localised on and around one Sb (one with 4 O neighbours). Its energy is taken from the orbital that it empties, in the distorted cell with that orbital filled, since r²SCAN would spread it out, and moves with the valence-band top from r²SCAN to HSE06. In our tests holes that spread this far over their neighbours came out 0.2 to 0.3 eV too deep in a cell of the usual size. It isn't known whether the defect can turn positive, since no starting structure put a second hole into the first one's distortion.", "At a charge of −1, it has 4 O at 1.95 to 2.14 Å, where Sb had 3 O at 1.99 to 2.03 Å, and lies 0.4 Å off the site. At a charge of 0 the defect has the localised hole. 30% of its orbital is on one Sb, with 42% in all on three O nearby. The Sb's 4 bonds to O, of 1.99 to 2.24 Å, shorten by between 0.04 and 0.13 Å.", "The following capture's numbers are only for information, and aren't settled, since the carrier is loosely trapped, and in GaN such a one's emission came out 0.8 eV too low. At a charge of 0 the defect can capture an electron from the conduction-band bottom, which frees 2.81 eV. The atoms then move, by 4.0 amu^½ Å in mass-weighted distance, and give 0.89 eV to phonons, so the emission peaks at 1.92 eV. Of that relaxation, 0.32 eV is the correction for the cell's size, mostly for the ions' polarisation beyond it. The motion and its forces are only those within the cell. By the forces that set off that motion, the phonons' mean energy is 61 meV, and so the Huang–Rhys factor is 15. That makes the band 0.55 eV wide at half its height in the cold, and 0.60 eV at 300 K. The two states' parabolas cross 1.0 eV up, which is the classical barrier to capture without light. Any error in HSE06's gap passes into these energies.", "Whether the perfect crystal traps a hole as deeply isn't known.", "With the Fermi level at the valence-band top, the formation energy is 3.93 eV at a charge of +1. By these runs that charge is never stable, and in a larger cell the defect may not keep it.", "O₂ is taken as no richer than at 1000 K and 1 bar, and all else is at 0 K. With the Fermi level less than 0.38 eV below the conduction-band bottom its energy is below zero, so it would form until it had pushed the Fermi level back.", "Only the nearest neighbours are listed, so longer bonds may be left out. HSE06 often makes so wide a gap too narrow, by a few tenths of an eV or, in the widest, by over 2 eV, so levels may lie further from one edge or both than is given, and one just inside the true gap may be missed. The edges' error also passes into the formation energies of charged states, and of those with a shallow or localised carrier.", "Another form of this crystal is 2 meV per atom lower, so this one may be unstable to a distortion that this supercell can't hold."]}, "run_times": {"this_property": ["Our DFT code, r²SCAN single point, 2 runs (20 atoms): 15 s (36 k-points) and 28 s (120 k-points) on 4 vCPUs (AMD EPYC).", "Our DFT code, HSE06 single point (20 atoms, 36 k-points): 77 s on 16 vCPUs (AMD EPYC).", "Our DFT code, r²SCAN single point with band energies (20 atoms, 64 k-points, bands at 4 k-points): 23 s on 4 vCPUs (AMD EPYC).", "Our DFT code, r²SCAN DFPT Γ-point phonons, permittivity and Born charges with their ground state (20 atoms, 48 k-points, further k-points of its own for the field's response): 67 s on 16 vCPUs (AMD EPYC).", "Our DFT code, r²SCAN DFPT Γ-point phonons with their ground state (20 atoms, 160 k-points): 1.9 min on 16 vCPUs (AMD EPYC).", "pydefect, finite-size charge corrections, 18 runs: 2 to 5 s each on 4 vCPUs (Intel Xeon), summing to 54 s.", "Its runs, timed or not, include those on the perfect crystal, and any on an element, but not those behind its hull of competing phases."]}}